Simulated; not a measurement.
{"formula": "BaBiBSe4", "space_group": "C2/m", "property": "electric field gradients and quadrupole couplings", "method": {"name": "r²SCAN+rVV10", "program": "dft", "known_error": "In our tests on 74 crystals, 83 quadrupole couplings of various elements lay typically 10% from the measured ones, and within 25% four times in five, though small ones can be far off."}, "notes": ["The gradients are for atoms at rest. Vzz is the tensor's principal value of largest size. A coupling is the size of eQVzz/h, for the isotope's tabulated quadrupole moment Q (Stone, IAEA, INDC(NDS)-0833, 2021, and for Bi arXiv:2503.19488). A site's number counts its element's sites in the structure's order. The gradients are calculated with harder PAW data than usual, which can change the gradients at elements other than Bi by about a tenth.", "Spin–orbit coupling is left out, which can move the gradients at and beside Bi. In our tests it moved some heavy elements' by next to nothing, and Bi's in Bi₂Se₃ by over half.", "The remaining notes are on the crystal's structure and ground state.", "Without spin–orbit coupling, the gap in r²SCAN+rVV10 of a compound of Pb, Bi or Po can be far wider than the real one, as it is in PbTe and Bi₂Te₃.", "With spin–orbit coupling a gap in r²SCAN+rVV10 is usually too narrow, so it needn't be nearer the real one than the gap without."], "caution": "Some of these results are doubtful; see the notes after them.", "structure": {"cell": {"a": 15.423, "b": 6.567, "c": 7.9, "beta": 101.59}, "sites": [["Ba", "4i", 0.1836, 0, 0.1859], ["Bi", "4i", 0.456, 0, 0.2437], ["B", "4i", 0.1038, 0, 0.6499], ["Se", "4i", 0.032, 0, 0.8217], ["Se", "4i", 0.3419, 0, 0.9434], ["Se", "8j", 0.1399, 0.2546, 0.5622]], "relaxed_in": "r²SCAN+rVV10", "starting_structure": "a calculated one, made by putting other elements into a structure from the Materials Project or the Crystallography Open Database and relaxing it with the learned potential PET-OMat"}, "values": {"sites": {"Ba": {"Vzz_1e21_V_per_m2": 2.92, "asymmetry": 0.48, "isotope": "137Ba", "quadrupole_coupling_size_MHz": 16.7, "highest_NQR_line_MHz": 8.65}, "Bi": {"Vzz_1e21_V_per_m2": -43.0, "asymmetry": 0.43, "Vzz_axis": "at 14° to its shortest bond (to Se)", "isotope": "209Bi", "quadrupole_coupling_size_MHz": 439, "highest_NQR_line_MHz": 72.1}, "B": {"Vzz_1e21_V_per_m2": 2.67, "asymmetry": 0.05, "isotope": "11B", "quadrupole_coupling_size_MHz": 2.62, "highest_NQR_line_MHz": 1.31}, "Se1": {"Vzz_1e21_V_per_m2": 14.3, "asymmetry": 0.39}, "Se2": {"Vzz_1e21_V_per_m2": 28.7, "asymmetry": 0.26}, "Se3": {"Vzz_1e21_V_per_m2": -14.9, "asymmetry": 0.93}}}, "ground_state": {"method": "r²SCAN+rVV10", "program": "dft", "energy_above_hull_meV_per_atom": 29, "magnetic_order": "none"}, "notes_on_the_results": {"notes": ["By Löwdin's projections, Bi's p orbital along the axis of Vzz holds 0.85 electrons, and the two across it 0.74 each on average. These counts move charge from anions to cations, so they compare only between sites with like neighbours, and to about 0.03 electron. In our tests an imbalance of under 0.2 electron followed the gradient poorly.", "Where the asymmetry is near 1, Vzz's sign and axis say little."]}, "run_times": {"this_property": ["r²SCAN+rVV10 single point with electric field gradients (14 atoms, 96 k-points, 800 eV cutoff): 40 s on 16 vCPUs (AMD EPYC).", "r²SCAN+rVV10 single point (14 atoms, 96 k-points): 20 s on 16 vCPUs (AMD EPYC).", "Together these used 16 vCPU-minutes."]}}